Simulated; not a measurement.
{"material": "amorphous SiO₂/largely crystalline HfO₂ with an oxide layer of 50% Ca and 50% Dy", "family": "dipole layers between amorphous silica and largely crystalline hafnia", "design": {"dopant": "Ca", "codopant": "Dy", "share": 50}, "added_cations_1e14_per_cm2": {"Ca": 3.63, "Dy": 3.63}, "method": "Learned potentials made this structure. NEP89 quenched the two films, and PET-MAD relaxed them, and then, with every mass set to 25 u, melted the middle of the stack at 5000 K, held it at 3200 K for 4.5 ps, cooled it to 1400 K in 9 ps and then to 100 K, and relaxed it. r²SCAN in our DFT code at 500 eV (PAW, Γ point, dipole correction) then relaxed it for up to 12 steps, towards 0.12 eV/Å. Atoms tagged 0 stayed where the potentials put them, and those tagged 2 moved as one body. The undoped stacks' and crystalline oxides' values were calculated beforehand in our DFT code, with the same PAW files. A threshold shift is the vacuum step of a blank, which is the same stack with a layer of HfO₂, less this stack's. The learned potential is poor for open 4f shells, so it melted Y in place of Dy, and only the DFT relaxation tells the two apart. There Dy is trivalent, with its 4f electrons held in the core, so their levels are left out of the gap.", "check_against_measurements": "This method missed its check: for six elements, differences between mean shifts were 0.32 V off, where 0.25 was allowed and predicting no change gives 0.44. That supports a large change's direction, and not its size. The other quantities are unchecked. No measured shift was compared for Ca. Measured with Dy alone, in other stacks: about −0.25 V from a 1 nm cap, of which an unknown share reached the interface (Van Elshocht et al., Journal of Vacuum Science and Technology B 27, 209, 2009).", "limits": "There is no silicon channel, gate metal or fixed charge, and the layer was put at the interface by hand. The potentials have no explicit long-range electrostatics. PET-MAD's energies favour large dipoles more than r²SCAN's do, so it probably exaggerates differences between layers. The slab's free faces can set its gap. The melt's height is fixed by an assumed volume for each oxide, which the added thickness mostly repeats.", "note": "This is one small glass. Its step scatters from glass to glass by 0.6 to 1.2 V, depending on the layer, so only the mean of many is a prediction. A state's shares are as our DFT code divides it among the atoms, and another division would give other shares.", "caution": "Some of these results are doubtful; see the notes after them.", "zero_of_the_shifts": "The blank only adds HfO₂ to HfO₂, which should shift nothing, yet its vacuum step lies 0.26 ± 0.05 V from that of the stack with no layer, for an unknown cause. So the zero of these shifts is unsure by about that much, and those from the blank were mostly more negative than the measured ones.", "threshold_shift_of_all_cells_V": {"mean": -0.68, "standard_error": 0.082, "cells": 128, "mean_from_the_stack_with_no_layer": -0.415}, "r2SCAN": {"vacuum_step_hafnia_less_silica_eV": -0.863, "slab_gap_eV": 4.376, "highest_filled_state_shares": {"Si": 0.0, "O": 0.95, "Hf": 0.05, "Ca": 0.0, "Dy": 0.0}, "lowest_empty_state_shares": {"Si": 0.04, "O": 0.57, "Hf": 0.24, "Ca": 0.04, "Dy": 0.1}, "threshold_shift_V": -0.753, "largest_force_left_eV_per_angstrom": 0.106, "dopants": {"Ca": {"effective_coordination_number": 5.49, "oxygen_bond_angstrom": 2.399, "share_of_its_oxygens_on_Si": 0.43, "share_of_its_oxygens_on_Hf": 0.71}, "Dy": {"effective_coordination_number": 5.29, "oxygen_bond_angstrom": 2.242, "share_of_its_oxygens_on_Si": 0.75, "share_of_its_oxygens_on_Hf": 0.5}}, "Si_O_Si_bridges": 40, "oxygens_on_one_Si": 16, "O_O_bonds": 0}, "structure_from_the_learned_potentials": {"cell_angstrom": [10.5, 10.5, 29.0], "elements": "Si O Si O O O O O O Si O O O O Si Si O Si O Si O O O O Si O Si Si O O Si O O Si Si Si O O O Si O Si O O O Si Si Si Si O O O O O O O O O O O Si Si O O Si O O Si O O O O Hf O O O O O O O O O O O Hf Hf Hf O Hf O O O O O Hf Hf O O Hf O Hf O O O Hf O O O O Hf Hf O O Hf O O O O Hf Hf O O Hf Hf O O Hf O O Hf O O O Hf Hf O O O Hf O Hf O Hf O O O Ca Dy O Ca Dy O O Dy O O Dy O O O Ca Ca", "tags": "111010101100101011100001100001100000100110101101111001101110001000011100111121222112111212221112212122221211222122212111211211122111122112212222111111111111111111", "positions_angstrom": [[7.383, 10.396, 11.79], [10.448, 0.97, 10.501], [2.318, 8.024, 13.547], [9.895, 1.526, 6.423], [6.71, 1.362, 11.983], [2.95, 8.216, 5.701], [1.912, 7.572, 12.007], [3.954, 6.67, 9.126], [8.942, 5.64, 14.148], [9.933, 1.28, 11.988], [7.539, 0.433, 5.655], [5.524, 9.154, 5.626], [10.174, 6.304, 11.856], [8.316, 4.594, 8.067], [9.286, 1.695, 16.251], [4.426, 3.384, 8.949], [3.302, 1.57, 12.469], [7.236, 4.421, 9.237], [1.844, 2.69, 10.627], [0.412, 2.685, 6.966], [1.203, 8.597, 7.612], [1.874, 0.763, 8.591], [1.94, 2.366, 6.55], [7.338, 5.667, 10.26], [6.587, 6.832, 11.072], [10.326, 4.081, 6.401], [7.068, 9.426, 6.096], [8.041, 10.284, 8.696], [0.317, 2.795, 8.595], [1.932, 9.611, 13.661], [9.12, 6.786, 13.008], [9.375, 7.399, 7.647], [2.1, 6.208, 7.195], [9.219, 7.242, 6.029], [4.06, 9.236, 6.356], [2.875, 1.327, 7.401], [0.482, 1.425, 13.158], [3.12, 4.274, 8.621], [8.546, 5.795, 5.704], [7.409, 2.827, 11.744], [8.916, 0.01, 12.431], [1.636, 7.568, 6.423], [7.729, 7.301, 12.269], [5.764, 4.244, 8.596], [7.474, 3.125, 10.172], [3.134, 2.89, 11.588], [8.265, 1.59, 6.532], [4.517, 8.209, 9.386], [0.843, 6.998, 10.918], [4.423, 3.054, 10.55], [7.628, 10.12, 10.231], [0.289, 7.352, 5.496], [3.415, 0.221, 6.357], [6.057, 7.872, 9.948], [3.894, 9.175, 10.503], [9.588, 9.929, 8.36], [8.647, 3.096, 15.777], [6.313, 9.461, 12.542], [9.008, 2.632, 12.138], [7.849, 1.303, 8.11], [10.303, 8.498, 8.41], [2.657, 5.803, 8.67], [1.53, 5.976, 9.86], [7.112, 9.356, 7.728], [8.732, 4.411, 6.523], [4.313, 8.902, 7.907], [8.168, 8.371, 5.495], [1.038, 1.765, 9.587], [1.706, 7.063, 14.647], [0.084, 8.108, 9.98], [4.19, 2.051, 8.046], [7.878, 3.098, 6.03], [10.492, 6.85, 15.745], [0.83, 5.67, 19.915], [1.208, 2.883, 18.915], [9.844, 8.442, 18.912], [0.823, 4.058, 23.504], [4.557, 0.56, 14.636], [4.325, 4.058, 23.504], [0.824, 9.307, 23.505], [9.576, 1.649, 21.495], [0.944, 0.309, 19.797], [2.727, 3.25, 16.319], [7.825, 9.306, 23.504], [6.198, 0.905, 15.569], [4.454, 3.841, 17.21], [2.509, 6.536, 19.306], [4.326, 9.306, 23.504], [1.242, 4.327, 17.389], [6.075, 9.624, 21.685], [6.073, 1.651, 21.495], [9.576, 9.623, 21.684], [7.644, 0.285, 19.85], [5.95, 5.216, 17.643], [5.964, 7.936, 14.017], [2.574, 8.156, 23.075], [4.321, 6.866, 23.442], [6.338, 9.198, 15.43], [9.576, 2.907, 23.077], [2.471, 0.356, 17.649], [4.325, 5.491, 21.974], [7.827, 4.057, 23.505], [7.827, 6.865, 23.445], [4.326, 1.617, 23.452], [9.645, 6.435, 18.958], [2.574, 4.376, 21.686], [4.384, 2.705, 18.782], [9.333, 1.315, 17.839], [9.576, 4.371, 21.682], [6.075, 2.906, 23.078], [9.576, 8.156, 23.076], [7.572, 2.985, 19.371], [0.825, 6.865, 23.449], [4.326, 0.244, 21.979], [2.569, 6.902, 21.491], [0.444, 4.848, 15.663], [0.826, 1.616, 23.45], [6.118, 8.194, 18.496], [6.11, 6.452, 19.258], [0.956, 9.485, 18.199], [2.577, 1.654, 21.497], [5.697, 3.044, 15.77], [9.499, 2.607, 19.372], [2.575, 2.908, 23.079], [9.743, 4.304, 18.298], [2.552, 8.387, 18.679], [2.612, 1.492, 19.3], [6.076, 4.374, 21.687], [6.076, 6.9, 21.493], [6.191, 1.561, 19.417], [0.25, 8.981, 16.332], [3.027, 5.236, 17.843], [4.313, 5.867, 19.908], [7.826, 0.241, 21.977], [0.824, 5.493, 21.975], [0.86, 6.489, 17.609], [0.276, 1.524, 15.659], [7.825, 1.615, 23.447], [0.826, 0.244, 21.978], [4.366, 0.38, 19.847], [7.827, 5.491, 21.975], [9.578, 6.899, 21.493], [6.075, 8.156, 23.075], [2.576, 9.628, 21.688], [6.038, 6.126, 14.833], [6.747, 3.846, 12.743], [2.516, 1.539, 14.808], [7.55, 4.982, 16.087], [8.78, 6.609, 16.988], [7.926, 9.499, 17.987], [4.999, 4.792, 13.376], [3.078, 4.113, 12.628], [7.903, 5.846, 19.819], [10.315, 10.065, 14.446], [5.412, 6.47, 12.11], [9.638, 8.003, 13.968], [4.057, 10.133, 12.427], [3.982, 8.126, 13.685], [8.343, 0.537, 15.519], [6.065, 0.648, 17.511], [4.412, 9.537, 17.925], [10.16, 3.616, 14.031]]}, "structure_after_r2SCAN": {"cell_angstrom": [10.5, 10.5, 29.0], "elements": "Si O Si O O O O O O Si O O O O Si Si O Si O Si O O O O Si O Si Si O O Si O O Si Si Si O O O Si O Si O O O Si Si Si Si O O O O O O O O O O O Si Si O O Si O O Si O O O O Hf O O O O O O O O O O O Hf Hf Hf O Hf O O O O O Hf Hf O O Hf O Hf O O O Hf O O O O Hf Hf O O Hf O O O O Hf Hf O O Hf Hf O O Hf O O Hf O O O Hf Hf O O O Hf O Hf O Hf O O O Ca Dy O Ca Dy O O Dy O O Dy O O O Ca Ca", "tags": "111010101100101011100001100001100000100110101101111001101110001000011100111121222112111212221112212122221211222122212111211211122111122112212222111111111111111111", "positions_angstrom": [[7.354, 10.332, 11.763], [10.375, 0.892, 10.36], [2.385, 7.858, 13.442], [9.895, 1.526, 6.423], [6.75, 1.318, 12.053], [2.95, 8.216, 5.701], [1.884, 7.473, 11.922], [3.954, 6.67, 9.126], [9.035, 5.459, 13.992], [9.925, 1.134, 11.871], [7.539, 0.433, 5.655], [5.524, 9.154, 5.626], [10.115, 6.179, 11.677], [8.316, 4.594, 8.067], [9.33, 1.488, 16.005], [4.426, 3.384, 8.949], [3.423, 1.57, 12.533], [7.244, 4.367, 9.229], [1.821, 2.565, 10.671], [0.412, 2.685, 6.966], [1.203, 8.597, 7.612], [1.874, 0.763, 8.591], [1.94, 2.366, 6.55], [7.385, 5.616, 10.227], [6.549, 6.723, 11.021], [10.326, 4.081, 6.401], [7.068, 9.426, 6.096], [8.041, 10.284, 8.696], [0.317, 2.795, 8.595], [2.015, 9.451, 13.602], [9.112, 6.626, 12.871], [9.375, 7.399, 7.647], [2.1, 6.208, 7.195], [9.219, 7.242, 6.029], [4.06, 9.236, 6.356], [2.875, 1.327, 7.401], [0.55, 1.191, 12.958], [3.12, 4.274, 8.621], [8.546, 5.795, 5.704], [7.463, 2.768, 11.727], [8.911, -0.128, 12.326], [1.636, 7.568, 6.423], [7.672, 7.18, 12.253], [5.764, 4.244, 8.596], [7.461, 3.054, 10.148], [3.121, 2.835, 11.602], [8.265, 1.59, 6.532], [4.528, 8.191, 9.373], [0.806, 6.934, 10.844], [4.405, 3.036, 10.547], [7.543, 10.132, 10.193], [0.289, 7.352, 5.496], [3.415, 0.221, 6.357], [6.06, 7.816, 9.932], [3.896, 9.151, 10.476], [9.588, 9.929, 8.36], [8.641, 2.846, 15.483], [6.294, 9.383, 12.481], [9.06, 2.515, 12.067], [7.849, 1.303, 8.11], [10.303, 8.498, 8.41], [2.657, 5.803, 8.67], [1.483, 5.932, 9.785], [7.112, 9.356, 7.728], [8.732, 4.411, 6.523], [4.313, 8.902, 7.907], [8.168, 8.371, 5.495], [1.013, 1.735, 9.568], [1.792, 6.872, 14.522], [0.077, 8.11, 9.97], [4.19, 2.051, 8.046], [7.878, 3.098, 6.03], [10.543, 6.643, 15.539], [1.032, 5.308, 19.531], [1.311, 2.583, 18.669], [10.003, 8.18, 18.682], [0.973, 3.679, 23.135], [4.637, 0.22, 14.568], [4.474, 3.679, 23.136], [0.974, 8.928, 23.136], [9.726, 1.27, 21.126], [1.141, -0.047, 19.449], [2.763, 2.972, 16.188], [7.974, 8.927, 23.135], [6.319, 0.801, 15.258], [4.538, 3.613, 16.96], [2.688, 6.301, 18.982], [4.475, 8.927, 23.136], [1.329, 4.114, 17.212], [6.225, 9.245, 21.316], [6.222, 1.272, 21.126], [9.725, 9.244, 21.315], [7.746, -0.084, 19.475], [6.09, 4.9, 17.37], [6.011, 7.761, 13.894], [2.723, 7.777, 22.706], [4.471, 6.487, 23.073], [6.474, 8.947, 15.327], [9.725, 2.528, 22.708], [2.577, 0.088, 17.232], [4.475, 5.112, 21.606], [7.976, 3.678, 23.136], [7.977, 6.486, 23.076], [4.476, 1.238, 23.083], [9.783, 6.193, 18.741], [2.724, 3.996, 21.317], [4.502, 2.429, 18.493], [9.379, 1.119, 17.58], [9.725, 3.992, 21.313], [6.225, 2.527, 22.709], [9.725, 7.776, 22.707], [7.694, 2.702, 19.158], [0.974, 6.486, 23.08], [4.476, -0.135, 21.61], [2.718, 6.523, 21.122], [0.503, 4.64, 15.502], [0.975, 1.237, 23.082], [6.237, 7.912, 18.17], [6.248, 6.181, 18.938], [1.117, 9.139, 17.904], [2.726, 1.275, 21.128], [5.672, 2.86, 15.394], [9.619, 2.377, 19.112], [2.724, 2.529, 22.71], [9.834, 4.066, 18.02], [2.788, 8.129, 18.319], [2.764, 1.187, 18.932], [6.226, 3.995, 21.318], [6.225, 6.52, 21.124], [6.349, 1.245, 19.086], [0.231, 8.783, 16.104], [3.158, 5.056, 17.469], [4.457, 5.531, 19.549], [7.976, -0.138, 21.608], [0.974, 5.114, 21.606], [0.968, 6.335, 17.361], [0.326, 1.361, 15.434], [7.974, 1.236, 23.078], [0.976, -0.135, 21.609], [4.499, 0.056, 19.459], [7.977, 5.112, 21.606], [9.728, 6.52, 21.124], [6.224, 7.777, 22.706], [2.726, 9.248, 21.319], [6.07, 5.957, 14.698], [6.845, 3.832, 12.692], [2.599, 1.126, 14.982], [7.66, 4.782, 15.824], [8.85, 6.423, 16.781], [8.072, 9.152, 17.536], [4.996, 4.588, 13.332], [3.002, 4.111, 12.557], [8.027, 5.54, 19.493], [10.356, 9.884, 14.232], [5.375, 6.274, 12.006], [9.697, 7.829, 13.787], [4.035, 10.057, 12.41], [4.03, 7.966, 13.561], [8.436, 0.297, 15.262], [6.205, 0.499, 17.156], [4.61, 9.267, 17.42], [10.4, 3.399, 13.854]]}, "notes_on_the_results": {"known_limit": "Where our DFT code holds a lanthanide's 4f shell in the core, it uses pslibrary's PAW files with an added f projector. That projector was set by agreement with VASP, so a repeat in VASP isn't wholly independent. "}, "run_times": ["melt and quench of 2 cells with the learned potential PET-MAD, 64 runs (162 atoms): 2,986 to 5,353 s each on 4 vCPUs (AMD EPYC, Intel Xeon).", "r²SCAN relaxation in our DFT code, 128 runs (162 atoms): 137 to 1,012 s each on 16 vCPUs (AMD EPYC, Intel Xeon).", "HSE06 single point in our DFT code, 4 runs (162 atoms): 480 to 729 s each on 16 vCPUs (AMD EPYC)."]}